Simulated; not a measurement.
{"fragment": "CCHCHC(C)O", "formula": "C5H2O", "face": "Rh(211)", "about": "Part of a network of reactions for the thermal atomic layer deposition of Rh on itself. The slab was cut from the crystal at rev-vdW-DF2's lattice (a = 3.811 Å), and is 8.4 Å thick, with its lowest 50% of atoms held. It has (111) terraces three atoms wide, between (100) steps. In rev-vdW-DF2's tests of this slab with Cl, CO and an adatom, a finer k-mesh than the energies' moved an energy of adsorption by up to 0.02 eV (1.3%), a wider cell (where the site was the same) by 0.006 eV (0.4%), and more held layers by 0.03 eV (1.7%), where the percentages are of those energies' mean size. The clean slab has no moment in rev-vdW-DF2, but r²SCAN+rVV10 has a magnetic state that is 2 meV an atom lower, which isn't used.", "method": "Plane-wave PAW DFT. rev-vdW-DF2 made the structures and vibrations, from starts that learned potentials proposed, and r²SCAN+rVV10, optB88-vdW and RPBE are single points on those structures. optB88-vdW is close kin to rev-vdW-DF2, so their agreement shows little, and RPBE has no dispersion, so it binds large fragments too weakly. A star marks what is adsorbed. Each fragment is alone in its cell on a clean face, where a film that grows is crowded and rough. Energies are electronic, with no zero-point energy unless they say so. The slab is Rh72, with its lowest 36 atoms held, in a cell of 1.07 nm² by 25 Å, with a dipole correction. Its k-mesh is 2×2 shifted for structures and 3×3 for energies, which are extrapolated from a Gaussian smearing of 0.2 eV. Each energy had a search for lower electronic states. rev-vdW-DF2's also tested for a magnet, and the other methods have spin only where it found one. Free molecules and solids were relaxed in rev-vdW-DF2 too, in cells and meshes of their own, and each method has one cutoff for them and the slab. Atoms count as bonded within 1.22 times the sum of their covalent radii plus 0.1 Å, and hollows of different stacking aren't told apart. Wavenumbers are with the slab held still, so by the reduced mass the stretch of a bond to one of its atoms is too low, by up to about half where that atom is much the lighter.", "search": "The learned potential PET-MAD relaxed 112 starts, which were made by docking it at random sites. It then tried 96 changes to the lowest. Another learned potential relaxed 144 more starts. DFT relaxed 5 of the proposed structures.", "known_errors": ["Against 9 binding energies of H, O and small molecules on Ru, Rh and Ir, derived from measurements, the mean absolute error was 0.33 eV (29% of the mean size) in rev-vdW-DF2, 0.49 (43%) in r²SCAN+rVV10, 0.33 (29%) in optB88-vdW and 0.29 (25%) in RPBE. In rev-vdW-DF2, all of them were too strong. RPBE's error is mostly that of NH₃ and two alkanes, which it binds too weakly or not at all. In rev-vdW-DF2, 7 differences between them of over 0.2 eV (0.61 on average) were 25% off, and 100% had the right sign. So rev-vdW-DF2 missed our pass mark (0.2 eV and 25%, with differences under 50% off and 85% right in sign). Trends between faces are barely tested. No measured case had a halogen, a precursor or a large ligand, or was on Mo or a compound.", "A random 75 early fragments were searched again, about three times as hard and from another seed. In rev-vdW-DF2 that found a state over 0.1 eV lower (3% of a mean formation energy) in 6 of them, by at most 0.8 eV. The larger ones among them had had about 50 to 65 starts on PET-MAD, where later ones have 112."], "first_starts_that_became_something_else_on_PET-MAD": {"CCHCHCCO*": 4, "cyclo[C(O)CCCHCH]*": 3, "CHCHCC(C)O*": 1, "cyclo[C(C)CHCHCO]*": 1, "others": 2}, "formation_energy_eV": {"reaction": "5 CH4(g) + H2O(g) → CCHCHC(C)O* + 10 H2(g)", "rev-vdW-DF2": 4.9, "r²SCAN+rVV10": 5.37, "optB88-vdW": 5.06, "RPBE": 7.11, "range": "2.21 eV, 39% of their mean size (0.47 eV without RPBE)", "signs": "agree"}, "in_rev-vdW-DF2": {"bonded": "C to 3 Rh (×2); C to 1 Rh (×2); C to 2 Rh; O to 1 Rh", "bonds_to_the_slab_Å": {"C1–Rh(s)": [1.99, 2.0, 2.03], "C2–Rh(s)": [2.51], "C4–Rh(s)": [2.15], "C6–Rh(s)": [2.41, 2.51], "C7–Rh(s)": [1.99, 1.99, 2.01], "O8–Rh(s)": [2.06]}, "own_bonds_Å": {"C1–C2": 1.44, "C2–H3": 1.1, "C2–C4": 1.45, "C4–H5": 1.09, "C4–C6": 1.46, "C6–C7": 1.47, "C6–O8": 1.32}, "bader_charge_e": -0.99, "bader_charges_e": {"C1": -0.31, "C2": -0.08, "H3": 0.07, "C4": -0.09, "H5": 0.08, "C6": 0.65, "C7": -0.32, "O8": -1.0}, "work_function_eV": {"clean": 5.15, "with_it": 4.99}, "d_band_centre_of_the_bonded_atoms_when_clean_eV": -1.77, "largest_move_of_a_slab_atom_Å": 0.17, "wavenumbers_cm-1": "148 238 252 326 362 390 425 440 467 516 577 593 675 745 854 906 1023 1118 1193 1211 1305 1342 2987 3059", "poses_and_their_eV_above_it_on_the_structures_mesh": [["C to 3 Rh (×2); C to 1 Rh (×2); C to 2 Rh; O to 1 Rh", 0.0], ["C to 3 Rh (×2); C to 1 Rh (×3); O to 1 Rh", 0.19], ["C to 3 Rh (×2); O to 1 Rh", 0.4], ["C to 3 Rh (×2); O to 2 Rh", 0.4]], "structure_Å": "C1 0.00 0.00 0.09; C2 -0.44 -0.68 1.28; H3 -1.08 -0.14 1.99; C4 0.23 -1.87 1.76; H5 -0.08 -2.28 2.72; C6 1.48 -2.40 1.22; C7 2.17 -1.77 0.08; O8 2.01 -3.48 1.75; Rh(s) -1.21 0.58 -1.37; Rh(s) 0.90 -1.13 -1.34; Rh(s) 1.23 1.43 -0.56; Rh(s) -2.57 -1.18 0.05; Rh(s) -0.57 -2.95 0.08; Rh(s) 1.59 -4.64 0.10; Rh(s) 3.01 -2.88 -1.34; Rh(s) 3.37 -0.32 -0.56"}, "run_times": ["a search for a fragment's poses with the learned potential PET-MAD (80 atoms): 796 s on 16 vCPUs (AMD EPYC).", "relaxations with a learned potential, and not DFT (80 atoms): 11 s on one shared H100.", "rev-vdW-DF2 relaxation of a slab, 6 runs (72 to 80 atoms): 34 to 314 s each on 16 vCPUs (AMD EPYC, Intel Xeon).", "rev-vdW-DF2 single point on a slab, with a search for lower electronic states, 3 runs (72 to 80 atoms): 25 to 546 s each on 16 vCPUs (AMD EPYC).", "r²SCAN+rVV10 single point on a slab, with a search for lower electronic states, 2 runs (72 to 80 atoms): 122 to 755 s each on 16 vCPUs (AMD EPYC, Intel Xeon).", "optB88-vdW single point on a slab, with a search for lower electronic states, 2 runs (72 to 80 atoms): 38 to 51 s each on 16 vCPUs (AMD EPYC).", "RPBE single point on a slab, with a search for lower electronic states, 2 runs (72 to 80 atoms): 29 to 49 s each on 16 vCPUs (AMD EPYC).", "rev-vdW-DF2 force constants of an adsorbate by finite differences in the DFT code, 2 runs (80 atoms): 462 to 790 s each on 16 vCPUs (AMD EPYC)."]}